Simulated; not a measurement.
{"material": "amorphous As₃₈Ge₃₁Se₃₁", "nominal_atomic_percent": {"As": 38.0, "Ge": 31.0, "Se": 31.0}, "how_its_cells_were_made": "A learned potential (a NEP) cooled 6 melts of about 100 atoms (starting temperature 1200 K) at 0.7 K/ps, under 0.3 GPa, and another, PET-MAD, annealed them. VASP, in r²SCAN+rVV10 without spin, then relaxed each glass's atoms and volume at 0 K. The melts were cooled under a load, which was chosen to bring six trial glasses near their measured densities. So fast a quench leaves more disorder than a real glass has, and the composition may really crystallise or unmix.", "cell": "Number 6 of 6. One cell's values scatter about the glass's.", "atoms_in_the_cell": {"As": 38, "Ge": 31, "Se": 31}, "structure": {"method": "A learned potential's quench, last relaxed in r²SCAN+rVV10 by our DFT code.", "cubic_cell_side_angstrom": 13.897, "positions_angstrom": {"As": [[1.65, 7.67, 7.48], [5.15, 6.08, 12.2], [8.72, 10.1, 12.48], [10.11, 10.58, 0.55], [8.67, 7.72, 13.11], [1.3, 8.95, 3.46], [13.17, 10.2, 4.03], [8.37, 13.03, 4.64], [0.04, 13.39, 7.35], [10.76, 11.54, 6.66], [11.99, 8.91, 2.18], [4.56, 9.65, 3.43], [0.63, 0.57, 9.46], [2.79, 10.07, 5.04], [4.64, 1.87, 4.61], [0.21, 13.32, 13.38], [11.59, 3.47, 10.93], [0.2, 7.1, 5.6], [2.42, 2.74, 12.82], [0.12, 3.27, 5.5], [2.49, 3.36, 2.73], [5.94, 11.12, 4.78], [6.42, 6.33, 2.23], [1.7, 3.41, 7.44], [2.17, 12.41, 4.46], [3.96, 3.35, 0.77], [9.95, 0.26, 3.18], [8.1, 5.47, 9.56], [12.19, 8.62, 5.72], [12.51, 10.11, 7.71], [12.55, 1.23, 0.17], [8.87, 12.48, 9.84], [3.89, 13.79, 3.31], [1.81, 1.03, 2.59], [11.5, 1.19, 11.85], [4.95, 3.83, 11.58], [6.92, 12.21, 2.83], [11.06, 8.71, 9.19]], "Ge": [[6.37, 10.82, 11.57], [12.69, 1.31, 6.25], [2.22, 0.59, 0.19], [9.12, 3.94, 11.22], [6.86, 2.39, 13.47], [2.93, 5.59, 7.01], [7.2, 7.08, 11.2], [12.7, 5.21, 6.33], [8.96, 2.57, 3.21], [10.49, 13.11, 0.76], [5.92, 4.06, 9.38], [4.52, 5.79, 0.68], [1.23, 10.2, 1.33], [10.31, 10.61, 10.65], [9.23, 0.24, 11.61], [10.81, 13.22, 8.52], [3.13, 10.64, 13.63], [12.52, 13.4, 10.31], [7.77, 9.62, 5.47], [5.3, 7.41, 4.2], [3.4, 1.74, 6.72], [2.38, 13.35, 6.7], [2.96, 7.41, 12.06], [6.85, 1.02, 5.39], [9.97, 5.96, 3.53], [5.1, 1.74, 8.5], [7.05, 8.38, 1.02], [0.14, 3.25, 13.73], [0.31, 6.85, 9.36], [2.56, 12.89, 10.26], [8.28, 10.27, 2.09]], "Se": [[0.4, 4.24, 1.97], [8.24, 13.86, 13.73], [9.53, 9.43, 3.91], [4.43, 0.65, 10.49], [12.14, 0.19, 4.11], [6.86, 2.49, 2.13], [1.7, 5.73, 10.9], [13.52, 8.8, 0.28], [12.71, 5.14, 8.71], [12.95, 8.36, 10.67], [10.81, 3.78, 2.6], [4.01, 12.87, 13.74], [8.81, 10.32, 7.5], [4.83, 5.95, 8.36], [8.26, 2.94, 5.45], [3.14, 11.71, 8.19], [12.28, 6.66, 2.89], [6.57, 8.98, 9.93], [2.53, 7.1, 0.55], [2.45, 9.75, 11.47], [13.89, 12.26, 1.62], [6.83, 7.52, 6.02], [8.14, 1.94, 10.37], [10.75, 1.56, 7.64], [3.62, 5.78, 4.67], [10.41, 5.52, 5.97], [8.6, 4.15, 13.51], [12.39, 4.74, 12.79], [6.67, 0.19, 7.61], [5.31, 9.4, 13.46], [12.21, 11.51, 11.79]]}}, "density": {"method": "The volume that VASP's r²SCAN+rVV10 gave after the learned potential's quench.", "known_error": "It was about 4% under the measured density in 32 chalcogenide glasses and films.", "g_per_cm3": 4.67}, "thermal_conductivity": {"method": "Calculated by the harmonic theory of Allen and Feldman, in r²SCAN+rVV10 without spin, by our plane-wave PAW DFT code. That relaxed the cell's atoms again at its volume, to 0.003 eV/Å, and found its force constants by perturbation theory, at 300 eV and Γ. They were interpolated to 4×4×4 wavevectors, with the long-ranged forces of the Born charges. A mode's diffusivity sums its couplings to the others by the heat flux, and we gave that sum's delta function a Gaussian's standard deviation of 0.45 meV, which is four spacings of the lower half of the modes. The modes have Bose–Einstein statistics, and the structure is frozen at every temperature. Anharmonicity, the long free paths of sound waves, any electrons' heat and a film's interfaces are left out.", "known_error": "It usually reads low, and it failed its check on changes. For about 35 chalcogenide glasses and films at room temperature, it gave a median of about 0.75 of the measured value, and 0.6 to 1.15 for eight in ten. Most bulk selenides read about 0.7, as did Ge₂Sb₂Te₅, the best-measured film, while one laboratory's films and two Te-rich glasses mostly read high. It followed the changes among bulk Ge–Ga–Se glasses, but among like tellurides it did worse than assuming none. Other temperatures are unchecked, and many such glasses soften or crystallise below 600 K.", "at_300_k_w_per_m_k": 0.195, "along_x_y_and_z_at_300_k_w_per_m_k": [0.204, 0.202, 0.178], "by_temperature_w_per_m_k": {"100 K": 0.171, "150 K": 0.184, "200 K": 0.19, "250 K": 0.193, "300 K": 0.195, "400 K": 0.197, "500 K": 0.197, "600 K": 0.198}}, "dielectric_response": {"method": "Perturbation theory in r²SCAN+rVV10 by our DFT code, on one shifted k-point, with the ions' part from the harmonic modes at Γ. One soft mode can dominate that part in a cell.", "known_error": "These weren't checked against measurements, and defect levels in a quenched cell's gap can inflate them. In 99 chalcogenide cells the electronic constant was a median 6% above that of a method in VASP, and the static one 9%. In this cell, the program warned that the k-points may be too few for this response.", "electronic_dielectric_constant": 12.1, "static_dielectric_constant": 16.6, "mean_born_charges_e": {"As": -0.2, "Ge": 1.98, "Se": -1.74}}, "run_times": ["r²SCAN+rVV10 relaxation, perturbation theory with a field and Allen–Feldman sums in our DFT code (100 atoms): 687 s on 16 vCPUs (AMD EPYC)."]}